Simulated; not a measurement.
{"formula": "RbInUBr6", "space_group": "P-31c", "property": "band gap", "method": {"name": "HSE06, without phonons or spin–orbit coupling", "program": "dft", "known_error": "We have no test on such magnets, and in our tests on four magnetic dioxides of actinides HSE06 missed the measured gap by 0.3 eV on average."}, "notes": ["The least direct gap is taken within one spin.", "HSE06's band edges were sought on its k-mesh, at points where the ground state's bands lie at or near their edges, and where its own levels pointed to a narrower gap. So a place that symmetry doesn't fix is usually taken from those bands, and is only rough.", "Spin–orbit coupling, which is left out, splits a partly filled f shell, and may change this gap markedly.", "Coordinates of k are in the reciprocal axes of the conventional cell.", "The remaining notes are on the crystal's structure and ground state.", "The ground state's moments on uranium are the spins alone, without the orbital moments that spin–orbit coupling brings. The real moments on uranium, and their order, may be quite different, or they may vanish.", "r²SCAN+U can choose the wrong magnetic order, or give one to a crystal that really has none."], "caution": "The crystal's structure or ground state is in some doubt; see the notes after the results.", "structure": {"cell": {"a": 8.071, "c": 13.545}, "sites": [["Rb", "2b", 0, 0, 0], ["In", "2c", "1/3", "2/3", 0.25], ["U", "2d", "2/3", "1/3", 0.25], ["Br", "12i", 0.0442, 0.3901, 0.6309]], "relaxed_in": "r²SCAN+U (U = 1 eV on uranium)", "starting_structure": "a calculated one from the Alexandria database"}, "values": {"band_gap_eV": 2.52, "gap_type": "indirect, but nearly direct", "valence_top_at": "Γ", "conduction_bottom_at": "near k = (0.34, 0.33, 0.09)", "least_direct_gap_eV": 2.55, "least_direct_gap_at": "Γ", "band_gap_with_spin_orbit_eV": null, "sizes_of_the_largest_moments_within_atomic_spheres_μB": {"U": 1.95}}, "ground_state": {"method": "r²SCAN+U", "program": "dft", "energy_above_hull_meV_per_atom": 65, "band_gap_eV": 1.4, "band_gap_with_spin_orbit_eV": 1.22, "magnetic_order": "ferromagnetic", "kind_of_order_is_decided_in_this_method": false}, "notes_on_the_results": {"notes": ["Both edges belong to the majority spin.", "HSE06 with spin–orbit coupling isn't set up here for magnets. The change that the coupling makes in r²SCAN+U would leave a gap of 2.34 eV, but what it does to this partly filled shell there needn't hold in HSE06.", "The remaining notes are on the crystal's structure and ground state.", "The magnetic order is undecided, since the lowest states are too close to rank with confidence. The spins lie 8.1 Å or more apart and hardly couple, so they would be paramagnetic at all but the lowest temperatures."]}, "run_times": {"this_property": ["HSE06 single point with band energies (18 atoms, 12 k-points, bands at 3 k-points, spin-polarised): 7.6 min on 16 vCPUs (Intel Xeon).", "HSE06 single point with band energies (18 atoms, 12 k-points, bands at 3 k-points, spin-polarised): 3.7 min on 32 vCPUs (Intel Xeon).", "PBEsol+U single point, 2 runs (18 atoms, 2×2×2 k-mesh, spin-polarised): 39 to 41 s each on 4 vCPUs (Intel Xeon).", "PBEsol+U search for the lowest filling of the orbitals (18 atoms, 2×2×2 k-mesh, spin-polarised, light settings): 2.2 min on 4 vCPUs (Intel Xeon).", "Together these used 4.3 vCPU-hours."]}}